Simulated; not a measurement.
{"formula": "PCl5", "space_group": "P4/n", "property": "orbital make-up of the electronic states", "method": {"name": "r²SCAN+rVV10, with Löwdin's projections of the states", "program": "our DFT code", "known_error": "In our tests on 61 crystals, our DFT code and VASP agreed within 0.05 eV on a centre and 1 point on a share nine times in ten, but another choice of orbitals often changes a share by 10 to 60% of itself, and typically moves a centre by 0.1 eV, or by 0.3 for an early metal's d and 0.7 for a metal's p."}, "notes": ["Our DFT code projects the states on free atoms' orbitals, made orthogonal by Löwdin's method, and our own script averages over energy, so counts and shares are approximate.", "A shell's centre is the mean energy of the middle 80% of its filled states, over all its element's atoms, and its marks are the means around their 10% and 90% points. Its count includes its share of the bonds, so a formally empty shell has one too.", "Energies are from the valence-band top, and states are counted down to −17 eV. A shell may have gaps between its marks, so its centre is a mean and needn't be a level. Weight in a distant band can pull a mark far out, and the centre too.", "The shares of the highest filled and the lowest empty state are means over any states that are degenerate with them. Those within 0.3 eV can differ, since a flatter band nearby can outweigh that state.", "The remaining notes are on the crystal's structure and ground state.", "A real form can lie above another if it is made at high pressure or temperature. DFT can also misrank two forms, as r²SCAN puts rutile above anatase, and hcp Co above bcc.", "In a crystal of molecules, the gap in r²SCAN+rVV10 was typically 35 to 45% narrower than by G₀W₀ in our tests."], "caution": "Some of these results are doubtful; see the notes after them.", "structure": {"origin_choice": 2, "cell": {"a": 9.059, "c": 7.504}, "sites": [["P", "2a", 0.25, 0.75, 0], ["P", "2c", 0.25, 0.25, 0.3822], ["Cl", "2c", 0.25, 0.25, 0.0972], ["Cl", "2c", 0.25, 0.25, 0.675], ["Cl", "8g", 0.0268, 0.1686, 0.3865], ["Cl", "8g", 0.0811, 0.7998, 0.1493]], "relaxed_in": "r²SCAN+rVV10", "starting_structure": "a measured one from the Crystallography Open Database"}, "values": {"filled_shells": {"P 3p": {"electrons_per_atom": 2.1, "centre_eV": null, "lower_mark_eV": null, "upper_mark_eV": -5.0}, "Cl 3p": {"electrons_per_atom": 5.2, "centre_eV": -2.78, "lower_mark_eV": -6.3, "upper_mark_eV": -0.6}}, "shares_within_0.3_eV_of_the_valence_band_top_percent": {"Cl 3p": 100}, "shares_within_0.3_eV_of_the_conduction_band_bottom_percent": {"Cl 3p": 60, "P 3p": 1, "the rest": 40}, "shares_of_the_highest_filled_state_percent": {"Cl 3p": 100}, "shares_of_the_lowest_empty_state_percent": {"Cl 3p": 60, "P 3p": 1, "the rest": 39}}, "ground_state": {"method": "r²SCAN+rVV10", "program": "our DFT code", "energy_above_hull_meV_per_atom": 8, "magnetic_order": "none"}, "notes_on_the_results": {"notes": ["Part of P 3p lies far down, among the s bands, which pull its lower mark down to −14.8 eV, and can pull its centre too, which comes out at −7.70 eV, so neither is given as a value.", "The rest of the states lies in shells that aren't named, such as most elements' outer s, or in no orbital, as between the atoms. At the conduction-band bottom it is so large that the named shells are a poor description.", "The remaining notes are on the crystal's structure and ground state.", "The crystal lies 8 meV per atom above another structure of this formula, one from the Materials Project in space group C2/m, made of separate Cl, PCl₄ and PCl₆ groups."]}, "run_times": {"this_property": ["Our DFT code, r²SCAN+rVV10 single point with density of states (24 atoms, 36 k-points, 288-point k-mesh for the density of states): 51 s on 16 vCPUs (Intel Xeon)."]}}